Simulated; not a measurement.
{"formula": "Ta2IrS6", "space_group": "C2/m", "property": "Mössbauer parameters", "of": {"nucleus": "193Ir"}, "method": {"name": "r²SCAN+rVV10", "program": "dft", "known_error": "These runs use's own PAW data, which differ from the ground state's."}, "notes": ["Spin–orbit coupling is left out, which can move the gradients at and beside Ir and Ta. In our tests it moved some heavy elements' by next to nothing, and Bi's in Bi₂Se₃ by over half."], "structure": {"cell": {"a": 12.259, "b": 3.413, "c": 9.673, "beta": 119.26}, "sites": [["Ir", "2a", 0, 0, 0], ["Ta", "4i", 0.3461, 0, 0.6925], ["S", "4i", -0.0063, 0, 0.247], ["S", "4i", 0.322, 0, 0.4143], ["S", "4i", 0.3443, 0, 0.9356]], "relaxed_in": "r²SCAN+rVV10", "starting_structure": "a calculated one from the Alexandria database"}, "values": {"sites": {"Ir": {"isomer_shift_mm_per_s": -0.9, "quadrupole_splitting_mm_per_s": 1.79, "Vzz_1e21_V_per_m2": 11.6, "asymmetry": 0.05, "Vzz_axis": "at 73° to its shortest bond (to S)"}}}, "ground_state": {"method": "r²SCAN+rVV10", "program": "dft", "energy_above_hull_meV_per_atom": 59, "magnetic_order": "none"}, "notes_on_the_results": {"notes": ["The parameters are for atoms at rest. Velocities are for the γ ray of 73 keV. The splitting has the sign of eQVzz, for the ground level's tabulated quadrupole moment Q of +751 mb (Stone, IAEA, INDC(NDS)-0833, 2021).", "By Löwdin's projections in the DFT code, Ir's d orbitals hold 7.79 electrons, and dxy + dx²−y² − (dxz + dyz)/2 − dz² is +0.02, with z along the axis of Vzz. These counts move charge from anions to cations, so they compare only between sites with like neighbours, and to about 0.03 electron. A positive imbalance makes Vzz more positive, but uneven p orbitals, which aren't counted, often outweigh it.", "The isomer shift is against Ir metal, from the density at the nucleus by a straight line that is fitted to the measured shifts of 7 sites. So few sites make the known error itself unsure, and five of them are complex ions, which we calculated in salts of our own choice."]}, "run_times": {"this_property": ["r²SCAN+rVV10 single point with electric field gradients (9 atoms, 2,500 k-points): 40 s on 16 vCPUs (Intel Xeon).", "r²SCAN+rVV10 single point with electric field gradients on a coarser k-mesh as a check (9 atoms, 1,152 k-points): 1.7 min on 4 vCPUs (Intel Xeon).", "r²SCAN+rVV10 single point (9 atoms, 480 k-points): 12 s on 16 vCPUs (AMD EPYC).", "Together these used 21 vCPU-minutes."]}}